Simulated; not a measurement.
{"formula": "Fe3Co4Ge", "space_group": "P4/mmm", "property": "magnetic moments under pressure", "method": {"name": "r²SCAN, from cells of slightly less and more volume with the shape and atoms relaxed, at 0 K", "program": "dft", "known_error": "In our tests of r²SCAN on three strongly magnetic metals, the net moment's fall with pressure was within 12% of the measured one in two of them, but three times too small in YFe₂, and in 29 crystals whose d ln m/d ln V was 1 or more, another meta-GGA found no magnetic order in half, and typically differed by a factor of two in the rest."}, "notes": ["The remaining notes are on the crystal's structure and ground state.", "r²SCAN puts the magnetic metals Cr, Fe and Co too low in energy beside many of their compounds, so one that has been made can seem unstable, most of all where that element is among its competing phases.", "r²SCAN can give a metal moments that are too large, or that the real one lacks, and can choose the wrong order."], "structure": {"cell": {"a": 4.029, "c": 5.691}, "sites": [["Fe", "1a", 0, 0, 0], ["Fe", "1b", 0, 0, 0.5], ["Fe", "1c", 0.5, 0.5, 0], ["Co", "4i", 0, 0.5, 0.2458], ["Ge", "1d", 0.5, 0.5, 0.5]], "relaxed_in": "r²SCAN", "starting_structure": "a calculated one from the Alexandria database"}, "values": {"log_moment_slope_with_log_volume": 0.37, "hydrostatic_bulk_modulus_GPa": 200}, "ground_state": {"method": "r²SCAN", "program": "dft", "energy_above_hull_meV_per_atom": 6, "magnetic_order": "ferromagnetic"}, "notes_on_the_results": {"notes": ["With 2% less and more volume (steps of 0.02 in ln V), and the shape and atoms relaxed, in the same magnetic order, the pressure changes by +4.17 and −3.82 GPa, which is a bulk modulus of 200 GPa. Each 1% of volume changes a by 0.33% and c by 0.35%.", "The integral of the spin density's size, which is 2.17 μB per atom, changes by −0.75% when squeezed and by +0.71% when stretched, so d ln m/d ln V is 0.37. The net moment changes by −0.074 and +0.063 μB per formula unit."]}, "run_times": {"this_property": ["r²SCAN relaxation in a fixed cell, 5 runs (8 atoms, 864 k-points, spin-polarised): from 13 s (1 step) to 24 s (3 steps) on 16 vCPUs (AMD EPYC), summing to 80 s."]}}